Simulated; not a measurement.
{"formula": "ScIr2Sn2", "space_group": "Pmmn", "property": "optical response and colour of a metal", "method": {"name": "r²SCAN", "program": "dft", "known_error": "In our tests on 21 metals, its reflectance near 633 nm missed the measured one by 4 percentage points in the median, but by 19 to 28 in copper, TiN and AuAl₂, and in an earlier test by 38 in VN."}, "notes": ["The spectrum is that of independent particles, without local fields or spin–orbit coupling. The free electrons' damping isn't calculated, but taken as 0.1 eV. The transitions between bands are smeared by 0.1 eV, and their lifetimes, which would smooth peaks and dips, are left out.", "A reflectance is a flat surface's at normal incidence, and the colour is that of its mirror reflection in daylight. They and ε are means over polarisations. The film is free-standing and has that mean ε, and the sunlight is AM1.5G. The sphere is far smaller than the wavelength, and a value for a range is a mean over photon energy. The dip is the lowest clear local minimum from 390 to 750 nm, and its place is only rough.", "The lowest plasmon is taken as the first energy at which ε₁ rises through zero with an ε₂ under 2, or under 5 if that zero is sharp. The strongest peak of energy loss can lie far higher. Over 8 eV ε₁ often grazes zero, so the plasmon can be many eV wide, and another zero could have counted. Its energy hasn't been tested against measurement."], "structure": {"origin_choice": 2, "cell": {"a": 4.353, "b": 4.493, "c": 9.871}, "sites": [["Sc", "2a", 0.25, 0.25, 0.1755], ["Ir", "2b", 0.25, 0.75, 0.3348], ["Ir", "2b", 0.25, 0.75, 0.9969], ["Sn", "2a", 0.25, 0.25, 0.4929], ["Sn", "2a", 0.25, 0.25, 0.827]], "relaxed_in": "r²SCAN", "starting_structure": "a calculated one from the Alexandria database"}, "values": {"unscreened_plasma_energy_of_free_electrons_eV": 3.82, "least_unscreened_plasma_energy_over_polarisations_eV": 2.77, "polarisation_of_plasmon_and_onset": "along b", "lowest_plasmon_eV": 14.38, "interband_onset_eV": null, "reflectance_percent": {"450 nm": 43, "550 nm": 46, "633 nm": 48, "650 nm": 48}, "permittivity_at_633_nm": {"ε1": 5.0, "ε2": 18}, "dip_in_reflectance": {"wavelength_nm": 410, "reflectance_percent": 41}, "interband_ε2": {"0.5 eV": 24, "0.75 eV": 25, "1 eV": 21, "1.25 eV": 21, "1.5 eV": 21, "2 eV": 17, "3 eV": 13, "5 eV": 12}, "colour_CIELAB": {"L*": 74, "a*": 1, "b*": 3, "C*": 3}, "sunlight_absorbed_by_an_opaque_piece_percent": 50, "daylight_through_a_10_nm_film_percent": 27, "width_of_hyperbolic_range_eV": 0.0, "absorption_of_a_small_sphere_in_water_um2_per_um3": {"400 to 700 nm": 13, "700 to 1350 nm": 5.7}, "mean_interband_ε2_from_800_to_2500_nm": 22}, "ground_state": {"method": "r²SCAN", "program": "dft", "energy_above_hull_meV_per_atom": 24, "magnetic_order": "none"}, "notes_on_the_results": {"notes": ["The free electrons' plasma energy is 3.82 eV (4.0 along a, 4.4 along b and 2.8 along c). The plasmon is given for light polarised along b, where the crystal conducts best. That polarisation's ε₁ first rises through zero at 1.07 eV, but with an ε₂ of 20 that is too damped to count as a plasmon. The lowest zero that is sharp, or has little loss, is the plasmon at 14.38 eV.", "For light polarised along b, the ε₂ of the transitions between bands is already over 1 at 0.3 eV, the lowest energy that is looked at, so no onset is given. A clear window, in which it stays under 1 just above the plasmon, is looked for only where the plasmon lies under 5 eV.", "At 633 nm, depending on the polarisation, it reflects 45% along a, 50% along b and 50% along c, a contrast of 5 points.", "The absorption of a small sphere of it in water has no strong, clear peak between 0.5 and 5 eV, but rises to 42 μm² per μm³ by 5 eV. The sphere's plasmon needs ε₁ near −3.5 and a small ε₂.", "From 4.07 eV to 5.25 eV, ε₁ is negative for one polarisation and positive for another, and that is the widest of several such stretches. But to count as hyperbolic it has to be larger in size than ε₂ in both, and no such range is 0.05 eV wide. Within that stretch it comes nearest at 4.72 eV, where ε is −2.5 + 12i along a, 3.0 + 12i along b and 3.1 + 12i along c."]}, "run_times": {"this_property": ["r²SCAN single point with independent-particle optics (10 atoms, 294 k-points, 147-point k-mesh for the optics, 161 bands, k·p interpolation between the k-points): 1.9 min on 4 vCPUs (AMD EPYC)."]}}